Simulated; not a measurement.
{"material": "amorphous SiO₂/largely crystalline HfO₂ with an oxide layer of 75% Pa and 25% Nb", "family": "dipole layers between amorphous silica and largely crystalline hafnia", "design": {"dopant": "Nb", "codopant": "Pa", "share": 75}, "added_cations_1e14_per_cm2": {"Nb": 1.81, "Pa": 5.44}, "method": "Learned potentials made this structure. NEP89 quenched the two films, and PET-MAD relaxed them, and then, with every mass set to 25 u, melted the middle of the stack at 5000 K, held it at 3200 K for 4.5 ps, cooled it to 1400 K in 9 ps and then to 100 K, and relaxed it. r²SCAN at 500 eV (PAW, Γ point, dipole correction) then relaxed it for up to 12 steps, towards 0.12 eV/Å. Atoms tagged 0 stayed where the potentials put them, and those tagged 2 moved as one body. The undoped stacks' and crystalline oxides' values were calculated beforehand in the DFT code, with the same PAW files. A threshold shift is the vacuum step of a blank, which is the same stack with a layer of HfO₂, less this stack's.", "check_against_measurements": "This method missed its check: for six elements, differences between mean shifts were 0.32 V off, where 0.25 was allowed and predicting no change gives 0.44. That supports a large change's direction, and not its size. The other quantities are unchecked. No measured shift was compared for Nb. No measured shift was compared for Pa.", "limits": "There is no silicon channel, gate metal or fixed charge, and the layer was put at the interface by hand. The potentials have no explicit long-range electrostatics. PET-MAD's energies favour large dipoles more than r²SCAN's do, so it probably exaggerates differences between layers. The slab's free faces can set its gap. The melt's height is fixed by an assumed volume for each oxide, which the added thickness mostly repeats.", "note": "This is one small glass. Its step scatters from glass to glass by 0.6 to 1.2 V, depending on the layer, so only the mean of many is a prediction. A state's shares are as the DFT code divides it among the atoms, and another division would give other shares.", "zero_of_the_shifts": "The blank only adds HfO₂ to HfO₂, which should shift nothing, yet its vacuum step lies 0.26 ± 0.05 V from that of the stack with no layer, for an unknown cause. So the zero of these shifts is unsure by about that much, and those from the blank were mostly more negative than the measured ones. This layer's mean shift is negative from the blank and positive from the stack with no layer, so the calculation doesn't show which way it moves a threshold.", "threshold_shift_of_all_cells_V": {"mean": -0.155, "standard_error": 0.06, "cells": 128, "mean_from_the_stack_with_no_layer": 0.11}, "r2SCAN": {"vacuum_step_hafnia_less_silica_eV": -1.443, "slab_gap_eV": 3.013, "highest_filled_state_shares": {"O": 0.74, "Si": 0.0, "Hf": 0.0, "Pa": 0.25, "Nb": 0.0}, "lowest_empty_state_shares": {"O": 0.14, "Si": 0.0, "Hf": 0.01, "Pa": 0.77, "Nb": 0.07}, "threshold_shift_V": 0.709, "largest_force_left_eV_per_angstrom": 0.447, "dopants": {"Nb": {"effective_coordination_number": 4.39, "oxygen_bond_angstrom": 1.909, "share_of_its_oxygens_on_Si": 0.11, "share_of_its_oxygens_on_Hf": 0.33}, "Pa": {"effective_coordination_number": 5.17, "oxygen_bond_angstrom": 2.152, "share_of_its_oxygens_on_Si": 0.04, "share_of_its_oxygens_on_Hf": 0.59}}, "Si_O_Si_bridges": 46, "oxygens_on_one_Si": 4, "O_O_bonds": 0}, "structure_from_the_learned_potentials": {"cell_angstrom": [10.5, 10.5, 30.0], "elements": "O O Si O O O O O O O Si O O O Si Si O O Si Si O O Si Si O O Si O Si Si O Si Si Si Si Si O Si Si O Si O Si O O O O O Si O O O O O O Si O O O O O O O Si O O Si O O O O O O Hf Hf Hf O O O Hf O O O O O Hf O O O Hf Hf Hf O O O Hf O O O O O Hf O O O O O O O Hf O O O O Hf O Hf O O Hf Hf O O O Hf O O O O O Hf O Hf Hf Hf Hf O Hf O O O Hf O Hf O O O O O O O O O Pa O O O O O O Nb O O Pa O Pa Pa O Pa Nb O Pa", "tags": "1010001011010010111101101000001110001111111110101111000010000010000101112211222121112211111212222121121221212212111112122111222222211112111222211111111111111111111111111111", "positions_angstrom": [[8.47, 8.924, 10.073], [10.096, 2.97, 6.167], [1.041, 9.975, 11.367], [10.276, 7.886, 8.29], [8.275, 9.634, 7.647], [0.673, 5.413, 7.409], [1.858, 5.047, 12.749], [6.567, 9.819, 5.502], [0.533, 5.885, 9.732], [0.883, 1.024, 11.927], [7.968, 6.648, 6.516], [6.252, 2.062, 12.722], [10.433, 0.871, 7.712], [6.603, 4.826, 8.508], [6.298, 7.175, 12.043], [10.237, 1.318, 6.157], [6.279, 3.695, 10.773], [8.901, 2.136, 12.168], [7.709, 1.356, 12.945], [3.091, 4.992, 11.716], [8.426, 7.992, 5.66], [0.412, 3.081, 13.587], [5.274, 2.993, 11.832], [3.906, 7.888, 8.066], [3.29, 6.542, 11.273], [9.047, 0.356, 5.532], [1.273, 0.52, 8.542], [5.052, 3.951, 6.686], [8.095, 9.594, 6.034], [8.754, 8.41, 8.599], [8.548, 5.07, 10.417], [3.653, 8.124, 11.153], [3.257, 2.576, 9.911], [2.573, 0.771, 6.003], [4.541, 2.48, 7.137], [5.128, 10.182, 6.167], [2.441, 9.146, 11.644], [10.488, 2.397, 12.161], [8.625, 9.156, 11.662], [7.845, 7.841, 12.264], [6.955, 4.981, 10.075], [5.075, 8.26, 11.976], [0.718, 4.695, 13.844], [2.856, 4.102, 10.346], [1.372, 4.875, 15.33], [2.347, 10.496, 7.438], [4.123, 2.01, 11.18], [4.578, 6.407, 7.917], [10.024, 4.56, 9.932], [0.177, 3.521, 10.994], [6.289, 6.351, 10.648], [7.768, 10.39, 12.226], [7.896, 7.128, 8.085], [5.435, 1.147, 6.849], [3.135, 2.264, 6.341], [9.962, 4.317, 7.129], [5.147, 2.826, 15.182], [4.354, 2.448, 8.744], [2.32, 7.533, 7.827], [6.473, 6.124, 6.159], [8.878, 5.3, 6.406], [1.109, 0.936, 5.322], [3.978, 8.46, 9.584], [0.96, 6.769, 8.302], [9.624, 3.639, 8.576], [4.681, 8.892, 7.052], [5.628, 5.337, 7.31], [1.951, 1.785, 9.355], [3.78, 10.468, 5.243], [10.225, 9.201, 11.97], [9.84, 5.531, 13.728], [0.907, 9.997, 9.736], [5.7, 5.71, 22.746], [6.954, 2.208, 24.328], [5.948, 5.681, 20.673], [5.85, 2.164, 20.633], [8.423, 5.712, 22.933], [5.7, 2.209, 22.746], [5.662, 0.46, 24.703], [3.297, 7.577, 19.392], [5.661, 7.465, 24.702], [1.824, 3.899, 20.45], [1.802, 0.482, 20.87], [9.782, 7.427, 21.025], [0.408, 3.961, 24.694], [9.539, 7.461, 23.221], [2.927, 8.692, 14.491], [9.845, 9.208, 19.017], [7.051, 0.478, 20.952], [3.291, 0.386, 19.373], [8.394, 0.382, 19.39], [6.957, 9.207, 24.328], [7.065, 3.903, 20.561], [3.175, 2.212, 22.942], [5.703, 9.206, 22.744], [9.537, 3.961, 23.22], [0.408, 0.46, 24.695], [7.622, 3.286, 16.849], [8.424, 9.21, 22.934], [1.796, 7.438, 20.846], [10.143, 4.033, 17.128], [4.287, 7.464, 23.232], [3.725, 7.443, 17.337], [8.104, 7.459, 24.751], [2.849, 3.961, 24.754], [4.54, 7.477, 21.125], [5.661, 3.963, 24.703], [3.822, 0.366, 17.357], [8.102, 3.961, 24.746], [1.699, 9.21, 24.328], [9.838, 3.969, 20.994], [0.407, 7.461, 24.695], [4.536, 0.452, 21.095], [9.71, 2.089, 18.974], [8.236, 6.609, 14.2], [4.568, 4.0, 21.092], [0.603, 2.179, 20.558], [0.45, 5.705, 22.738], [7.07, 7.366, 20.9], [1.701, 5.708, 24.326], [6.956, 5.711, 24.327], [4.778, 4.184, 17.385], [7.307, 9.171, 19.211], [2.05, 9.216, 19.01], [9.538, 0.462, 23.222], [3.172, 9.213, 22.942], [2.848, 0.461, 24.757], [3.173, 5.712, 22.94], [0.447, 2.209, 22.74], [8.104, 0.459, 24.749], [4.288, 0.462, 23.233], [9.768, 0.454, 21.017], [8.462, 7.469, 19.377], [0.706, 9.217, 20.59], [5.94, 9.183, 20.705], [4.289, 3.963, 23.231], [5.566, 0.15, 15.299], [3.453, 4.06, 19.194], [4.325, 2.239, 19.265], [0.449, 9.206, 22.74], [8.42, 2.21, 22.934], [1.701, 2.21, 24.326], [2.847, 7.461, 24.755], [0.634, 5.694, 20.597], [8.011, 1.339, 14.521], [2.298, 3.959, 17.411], [8.338, 0.269, 17.206], [4.579, 9.199, 19.244], [1.935, 5.922, 18.846], [4.149, 5.507, 15.215], [2.439, 2.276, 15.473], [1.731, 1.764, 18.722], [0.706, 0.09, 16.335], [0.91, 2.115, 16.78], [4.518, 5.813, 19.255], [7.392, 5.785, 15.766], [7.17, 5.808, 18.834], [8.934, 8.378, 14.739], [4.362, 4.23, 12.452], [6.424, 6.247, 13.334], [3.749, 3.821, 15.802], [0.547, 7.209, 16.61], [7.033, 1.916, 18.908], [6.625, 1.515, 16.21], [9.913, 5.832, 18.905], [8.339, 3.854, 18.713], [5.617, 6.356, 16.714], [5.752, 8.129, 15.874], [3.778, 9.373, 15.964], [0.866, 5.532, 17.231], [8.371, 7.704, 17.347], [9.637, 9.06, 16.583]]}, "structure_after_r2SCAN": {"cell_angstrom": [10.5, 10.5, 30.0], "elements": "O O Si O O O O O O O Si O O O Si Si O O Si Si O O Si Si O O Si O Si Si O Si Si Si Si Si O Si Si O Si O Si O O O O O Si O O O O O O Si O O O O O O O Si O O Si O O O O O O Hf Hf Hf O O O Hf O O O O O Hf O O O Hf Hf Hf O O O Hf O O O O O Hf O O O O O O O Hf O O O O Hf O Hf O O Hf Hf O O O Hf O O O O O Hf O Hf Hf Hf Hf O Hf O O O Hf O Hf O O O O O O O O O Pa O O O O O O Nb O O Pa O Pa Pa O Pa Nb O Pa", "tags": "1010001011010010111101101000001110001111111110101111000010000010000101112211222121112211111212222121121221212212111112122111222222211112111222211111111111111111111111111111", "positions_angstrom": [[8.455, 8.911, 10.072], [10.096, 2.97, 6.167], [1.051, 9.917, 11.344], [10.276, 7.886, 8.29], [8.275, 9.634, 7.647], [0.673, 5.413, 7.409], [1.922, 5.033, 12.799], [6.567, 9.819, 5.502], [0.536, 5.872, 9.733], [0.873, 0.964, 11.888], [7.968, 6.648, 6.516], [6.276, 2.021, 12.709], [10.433, 0.871, 7.712], [6.603, 4.826, 8.508], [6.328, 7.129, 12.008], [10.237, 1.318, 6.157], [6.301, 3.683, 10.77], [8.92, 2.102, 12.309], [7.701, 1.281, 12.989], [3.132, 4.95, 11.742], [8.426, 7.992, 5.66], [0.537, 2.976, 13.556], [5.306, 2.95, 11.813], [3.906, 7.888, 8.066], [3.336, 6.495, 11.282], [9.047, 0.356, 5.532], [1.273, 0.52, 8.542], [5.052, 3.951, 6.686], [8.095, 9.594, 6.034], [8.754, 8.41, 8.599], [8.555, 5.063, 10.422], [3.678, 8.081, 11.158], [3.266, 2.549, 9.918], [2.573, 0.771, 6.003], [4.541, 2.48, 7.137], [5.128, 10.182, 6.167], [2.446, 9.085, 11.637], [10.504, 2.34, 12.156], [8.636, 9.107, 11.659], [7.864, 7.798, 12.279], [6.966, 4.974, 10.066], [5.106, 8.222, 11.979], [0.799, 4.565, 13.86], [2.856, 4.064, 10.38], [1.426, 4.684, 15.376], [2.347, 10.496, 7.438], [4.155, 1.966, 11.163], [4.578, 6.407, 7.917], [10.028, 4.547, 9.936], [0.146, 3.477, 10.994], [6.309, 6.368, 10.585], [7.786, 10.348, 12.212], [7.896, 7.128, 8.085], [5.435, 1.147, 6.849], [3.135, 2.264, 6.341], [9.962, 4.317, 7.129], [5.415, 2.289, 15.336], [4.354, 2.448, 8.744], [2.32, 7.533, 7.827], [6.473, 6.124, 6.159], [8.878, 5.3, 6.406], [1.109, 0.936, 5.322], [3.99, 8.436, 9.592], [0.96, 6.769, 8.302], [9.624, 3.639, 8.576], [4.681, 8.892, 7.052], [5.628, 5.337, 7.31], [1.952, 1.774, 9.36], [3.78, 10.468, 5.243], [10.238, 9.135, 11.946], [9.914, 5.382, 13.722], [0.928, 9.962, 9.714], [5.726, 5.282, 22.84], [6.981, 1.78, 24.421], [6.024, 5.235, 20.783], [5.878, 1.75, 20.706], [8.449, 5.284, 23.027], [5.727, 1.781, 22.839], [5.689, 0.032, 24.796], [3.378, 7.15, 19.452], [5.687, 7.037, 24.796], [1.894, 3.502, 20.577], [1.845, 0.028, 20.992], [9.83, 7.038, 21.143], [0.434, 3.533, 24.788], [9.566, 7.033, 23.314], [3.001, 8.633, 14.731], [9.873, 8.759, 19.106], [7.074, 0.093, 21.05], [3.242, -0.005, 19.464], [8.451, -0.029, 19.533], [6.983, 8.779, 24.421], [7.118, 3.47, 20.727], [3.202, 1.784, 23.036], [5.73, 8.778, 22.838], [9.564, 3.533, 23.313], [0.435, 0.032, 24.789], [7.883, 3.125, 17.096], [8.451, 8.782, 23.028], [1.858, 6.96, 20.907], [10.447, 3.503, 17.398], [4.313, 7.036, 23.326], [4.013, 6.969, 17.445], [8.131, 7.031, 24.844], [2.876, 3.533, 24.848], [4.55, 7.152, 21.175], [5.688, 3.535, 24.796], [3.117, 0.139, 17.311], [8.129, 3.533, 24.84], [1.726, 8.782, 24.421], [9.88, 3.565, 21.095], [0.434, 7.033, 24.789], [4.554, 0.023, 21.171], [9.714, 1.673, 19.267], [8.239, 6.36, 14.126], [4.615, 3.534, 21.171], [0.668, 1.748, 20.704], [0.477, 5.277, 22.832], [7.082, 6.962, 21.014], [1.727, 5.28, 24.42], [6.983, 5.283, 24.421], [5.057, 3.774, 17.498], [7.342, 8.769, 19.356], [2.082, 8.753, 19.145], [9.564, 0.034, 23.315], [3.199, 8.785, 23.036], [2.875, 0.033, 24.851], [3.2, 5.284, 23.034], [0.474, 1.781, 22.834], [8.13, 0.031, 24.843], [4.315, 0.034, 23.327], [9.819, -0.041, 21.145], [8.484, 7.059, 19.517], [0.731, 8.75, 20.7], [5.92, 8.809, 20.769], [4.316, 3.535, 23.324], [5.77, -0.289, 16.36], [3.53, 3.645, 19.279], [4.376, 1.782, 19.297], [0.476, 8.778, 22.834], [8.447, 1.782, 23.027], [1.728, 1.782, 24.42], [2.874, 7.033, 24.849], [0.739, 5.265, 20.7], [7.902, 1.109, 14.579], [2.588, 3.411, 17.391], [8.487, -0.088, 17.382], [4.604, 8.882, 19.181], [2.078, 5.421, 18.867], [4.475, 5.048, 15.315], [2.659, 2.056, 15.263], [1.729, 1.433, 18.942], [0.524, -0.296, 16.26], [1.456, 1.481, 16.802], [4.592, 5.372, 19.4], [7.518, 5.358, 15.644], [7.274, 5.368, 19.006], [8.927, 8.049, 14.862], [4.392, 4.164, 12.463], [6.454, 6.089, 13.208], [4.049, 3.372, 15.87], [0.427, 6.737, 16.878], [7.116, 1.545, 18.975], [6.967, 1.32, 16.531], [9.965, 5.397, 19.088], [8.577, 3.498, 19.011], [5.921, 5.875, 16.835], [5.86, 7.567, 15.75], [4.114, 8.875, 16.183], [0.999, 5.031, 17.248], [8.268, 7.282, 17.472], [9.642, 8.606, 16.715]]}, "run_times": ["melt and quench of 2 cells with the learned potential PET-MAD, 64 runs (172 atoms): 2,257 to 5,533 s each on 4 vCPUs (AMD EPYC, Intel Xeon).", "r²SCAN relaxation, 128 runs (172 atoms): 308 to 2,374 s each on 16 vCPUs (AMD EPYC, Intel Xeon).", "HSE06 single point, 4 runs (172 atoms): 555 to 691 s each on 16 vCPUs (AMD EPYC)."]}